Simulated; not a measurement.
{"formula": "In5Se5Br", "space_group": "Pmn2_1", "property": "Bader charges", "method": {"name": "r²SCAN+rVV10, with Bader's analysis of the density", "program": "our DFT code", "known_error": "In our tests on over 100 crystals, our DFT code's and VASP's mean charges of an element differed by 0.01 e in the median, and by about 0.3 e at most, in perchlorates, where our DFT code's match a calculation with all the electrons."}, "notes": ["Sites are numbered by element in the order of the structure's list, and are given only where an element's atoms differ by 0.05 e or more.", "A Bader charge is not an oxidation state: in a salt it's usually smaller, and in an alloy it also counts how the atoms share the space.", "Our own script averages the atoms' charges, and gives any maximum of the density on a bond between two like atoms of a non-metal or metalloid to those atoms."], "caution": "The crystal's structure or ground state is in some doubt; see the notes after the results.", "structure": {"cell": {"a": 4.099, "b": 9.35, "c": 15.355}, "sites": [["In", "2a", 0, 0.0234, 0], ["In", "2a", 0, 0.3083, 0.0483], ["In", "2a", 0, 0.3921, 0.6511], ["In", "2a", 0, 0.6459, 0.8538], ["In", "2a", 0, 0.8961, 0.2701], ["Se", "2a", 0, 0.075, 0.406], ["Se", "2a", 0, 0.2744, 0.8151], ["Se", "2a", 0, 0.4285, 0.2054], ["Se", "2a", 0, 0.5308, 0.4944], ["Se", "2a", 0, 0.7955, 0.1055], ["Br", "2a", 0, 0.9067, 0.7034]], "relaxed_in": "r²SCAN+rVV10", "starting_structure": "a measured one from the Crystallography Open Database"}, "values": {"mean_charges_e": {"In": 0.98, "Se": -0.85, "Br": -0.67}, "charges_of_unlike_sites_e": {"In1": 0.84, "In2": 0.87, "In3": 1.24, "In4": 0.69, "In5": 1.28}, "mean_basin_volumes_Å3": {"In": 21.3, "Se": 31.0, "Br": 32.7}}, "ground_state": {"method": "r²SCAN+rVV10", "program": "our DFT code", "energy_above_hull_meV_per_atom": 12, "magnetic_order": "none"}, "notes_on_the_results": {"notes": ["The remaining notes are on the crystal's structure and ground state.", "At its size, the gap in r²SCAN+rVV10 is typically 20 to 40% too narrow, by our tests, and can be under half the real one."]}, "run_times": {"this_property": ["Our DFT code, r²SCAN+rVV10 single point with Bader charges (22 atoms, 72 k-points): 39 s on 16 vCPUs (AMD EPYC)."]}}